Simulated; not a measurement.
{"formula": "Y3RuGa3Sn2", "space_group": "P-62m", "property": "plasma frequency and Fermi velocity", "method": {"name": "r²SCAN", "program": "The DFT code and BoltzTraP2 26.3.1", "known_error": "In our tests on 28 metals, its plasma frequencies missed the measured ones by 13% in the median and were mostly too high, most of all in the magnets Fe and FeSn, at 1.7 and 2.6 times the measured."}, "notes": ["BoltzTraP2 interpolated the bands from 592 irreducible k-points. The sums over the Fermi surface are at 300 K, without spin–orbit coupling. The plasma frequency is Drude's, unscreened. All electrons are taken to have one mean free path λ, which isn't calculated. Correlations that make electrons heavier are left out."], "values": {"plasma_frequency_eV": 1.86, "rms_fermi_velocity_1e5_m_per_s": 3.11, "resistivity_times_mean_free_path_1e-16_ohm_m2": 52.3, "lowest_plasma_frequency_eV": 1.52, "highest_plasma_frequency_eV": 2.02, "resistivity_times_mean_free_path_along_best_axis_1e-16_ohm_m2": 45.1, "resistivity_times_mean_free_path_along_worst_axis_1e-16_ohm_m2": 77.0}, "structure": {"cell": {"a": 7.244, "c": 4.345}, "sites": [["Y", "3f", 0.3889, 0, 0], ["Ru", "1a", 0, 0, 0], ["Ga", "3g", 0.7829, 0, 0.5], ["Sn", "2d", "1/3", "2/3", 0.5]], "relaxed_in": "r²SCAN", "starting_structure": "a calculated one from the Alexandria database"}, "ground_state": {"method": "r²SCAN", "program": "dft", "energy_above_hull_meV_per_atom": 36, "magnetic_order": "none"}, "notes_on_the_results": {"notes": ["The plasma frequency is 2.02 eV in the ab plane and 1.52 along c, with a root mean square of 1.86. On their own k-mesh, these sums have 0.30 states per eV and atom at the Fermi level.", "The resistivity times λ is 45.1 × 10⁻¹⁶ Ω m² in the ab plane and 77.0 along c, with a harmonic mean of 52.3."]}, "run_times": {"this_property": ["r²SCAN single point with band energies, 2 runs (9 atoms, 324 k-points): 20 s (bands at 48 k-points) and 26 s (bands at 96 k-points) on 4 vCPUs (AMD EPYC).", "r²SCAN single point with band energies, 5 runs (9 atoms, 324 k-points): from 13 s (bands at 231 k-points) to 24 s (bands at 592 k-points) on 16 vCPUs (AMD EPYC), summing to 99 s.", "BoltzTraP2, band interpolation and Boltzmann transport, 4 runs (9 atoms, 6 bands): from 4 s (96 irreducible k-points) to 8 s (592 irreducible k-points) on 4 vCPUs (AMD EPYC), summing to 23 s.", "Together these used 31 vCPU-minutes."]}}